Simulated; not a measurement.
{"formula": "CdTe", "space_group": "F-43m", "property": "a first look at the phonon spectrum and its stability", "method": {"name": "harmonic phonons in a learned potential, starting from the crystal as relaxed in r²SCAN+rVV10", "program": "the learned potential PET-OMAD", "settings": {"potential": "PET-OMAD"}, "run_in": "PET-OMAD", "by_quantity": ["standard entropy: PET-OMAD, harmonic, on a structure that the potential relaxed and DFT didn't, at 298 K", "heat capacity: PET-OMAD, harmonic, at constant volume, on a structure that the potential relaxed and DFT didn't, at 298 K", "highest phonon at Γ without LO–TO splitting: PET-OMAD, harmonic, on a structure that the potential relaxed and DFT didn't"], "in_general": "The potential, and not DFT, relaxes the crystal. Force constants come from moving each atom in a supercell. A potential has no electric fields or spins, so the LO–TO splitting is missing. In PET-MAD, 14 of 217 non-magnetic crystals known at room temperature have imaginary modes, and nine in ten of the stable ones' entropies lie within 8% of measured ones (CRC Handbook; Robie and Hemingway, 1995). The potential gives the forces, and no DFT is run. Our own scripts relax the crystal, and find the force constants and frequencies at the calculated wavevectors. phonopy interpolates, and the scripts sum over its modes."}, "notes": ["Dispersion: every mode's frequency in cm⁻¹ along three lines from Γ, in the reciprocal axes of the conventional cell, up to the wave that doubles the primitive cell. A point with * is interpolated."], "values": {"has_no_imaginary_phonon_by_a_learned_potential": true, "lowest_optical_phonon_at_Γ_(negative_if_imaginary)_by_a_learned_potential_in_cm⁻¹": 143, "highest_phonon_at_Γ_without_the_LO_shift_by_a_learned_potential_in_cm⁻¹": 143, "lowest_phonon_among_the_waves_that_double_the_cell_(negative_if_imaginary)_by_a_learned_potential_in_cm⁻¹": 29, "most_imaginary_phonon_(negative_or_0_if_there_is_none)_by_a_learned_potential_in_cm⁻¹": 0, "top_of_the_phonon_spectrum_by_a_learned_potential_in_cm⁻¹": 161, "mean_phonon_frequency_by_a_learned_potential_in_cm⁻¹": 101, "ratio_of_the_lowest_phonon_gap's_upper_edge_to_its_lower_(1_if_there_is_no_gap)_by_a_learned_potential": 1, "zero-point_energy_by_a_learned_potential_in_meV_per_atom": 18.8, "vibrational_entropy_at_298_K_by_a_learned_potential_in_J/(K·mol_of_atoms)": 47.4, "harmonic_heat_capacity_at_298_K_by_a_learned_potential_in_J/(K·mol_of_atoms)": 24.3}, "structure": {"cell": {"a": 6.52}, "sites": [["Cd", "4a", 0, 0, 0], ["Te", "4c", 0.25, 0.25, 0.25]], "relaxed_in": "r²SCAN+rVV10", "starting_structure": "a measured one from the Crystallography Open Database"}, "notes_on_the_results": {"notes": ["Harmonic phonons in the learned potential PET-OMAD, which learned PBEsol, from moving each atom in a supercell at least 22 Å across. The potential itself relaxed the crystal, to 34.27 Å³ per atom, and every value here is for that structure, which DFT didn't relax. The potential has no electric fields, so a polar insulator's LO–TO splitting is missing, and the top of its spectrum may be too low.", "Stability: no mode is imaginary at the wavevectors that were calculated, and the interpolation finds none between them, though it can miss a weak instability to a uniform strain.", "At Γ the optical modes are at 143 (×3) cm⁻¹. The whole spectrum's top is 161 cm⁻¹.", "On the zone's boundary, where a wave doubles the cell, the lowest mode at each point is 29 cm⁻¹ at L and 35 cm⁻¹ at X. The softest has 52% of its kinetic energy on Cd and 48% on Te, and moves the atoms mostly across the wavevector. Cd moves furthest.", "The spectrum has no gap wider than 6 cm⁻¹.", "The mean frequency is 101 cm⁻¹. By element it is 96 for Cd and 106 for Te. At 298 K the root-mean-square displacement along one axis is 0.151 Å for Cd and 0.132 Å for Te.", "The zero-point energy is 18.8 meV per atom, and the vibrational free energy, with it, is −68 meV per atom at 298 K, −246 at 600 K and −542 at 1000 K. At 298 K the entropy is 47.4 and the heat capacity at constant volume 24.3 J/(K·mol of atoms), which is 98% of 3R. These leave out anharmonicity, thermal expansion and any part of the electrons or spins.", "Along (ζ, 0, 0), ζ = 0: 0 (×3), 143 (×3); ζ = 1/4*: 24 (×2), 36, 145 (×2), 154; ζ = 1/2: 33 (×2), 73, 145 (×2), 156; ζ = 3/4*: 35 (×2), 104, 145, 147 (×2); ζ = 1: 35 (×2), 127, 129, 148 (×2).", "Along (ζ, ζ, 0), ζ = 0: as above; ζ = 1/4: 20, 30, 55, 143, 144, 160; ζ = 1/2: 33, 48, 92, 140, 144, 155; ζ = 3/4: 36, 49, 116, 127, 147, 154; ζ = 1: 35 (×2), 127, 129, 148 (×2).", "Along (ζ, ζ, ζ), ζ = 0: as above; ζ = 1/8*: 17 (×2), 36, 144 (×2), 154; ζ = 1/4*: 25 (×2), 68, 145 (×2), 158; ζ = 3/8*: 28 (×2), 96, 145 (×2), 148; ζ = 1/2: 29 (×2), 106, 144, 145 (×2)."]}, "run_times": {"this_calculation": ["The learned potential PET-OMAD, relaxation, and finite-displacement phonons in a supercell (256 atoms, 12 displacements): 14 s on 4 vCPUs (AMD EPYC).", "phonopy, phonon spectrum and thermal properties from given force constants (2 atoms): 2 s on 4 vCPUs (Intel Xeon).", "phonopy, phonon dispersion from given force constants (2 atoms): 1 s on 4 vCPUs (Intel Xeon).", "Together these used 68 vCPU-seconds."]}}